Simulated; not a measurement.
{"formula": "Hf5TiN5", "space_group": "C2/m", "property": "relaxed structure and formation energy", "method": {"name": "r²SCAN", "program": "dft", "known_error": "On compounds other than oxides and halides in our tests, it missed measured formation enthalpies by 0.06 eV per atom and volumes by 1.6% on average. Its competing phases and elements may have used any of our builds. Put on one zero, their energies agreed within 0.13 meV per atom in nine of ten, but about one magnetic run in fifty ended in another state."}, "notes": ["A learned potential took the relaxation's first steps, and DFT finished it. No distortion of lower symmetry was looked for, except any that an order of spins or orbitals brings, so the crystal may be unstable against one.", "The values with spin–orbit coupling rest on a further run, with no atom moved. All the others leave it out.", "The hull is built from a list of measured and predicted phases of these elements, in the same method. Most of those were relaxed by a learned potential and then loosely by DFT, which in a few left the potential's cell as it was.", "In our tests the cohesive energies of 22 transition metals missed by 0.4 eV per atom on average, and a compound carries its elements' errors in proportion.", "The states at the Fermi level are averaged over about 0.1 eV.", "A label such as Hf1 counts that element's sites, in the structure's order.", "The formation energy is relative to hcp Hf, ω-Ti (lower in r²SCAN than its usual form) and N₂ molecules.", "Our list of phases has no other structure of this formula, so none was compared."], "structure": {"cell": {"a": 9.977, "b": 4.524, "c": 6.31, "beta": 108.8}, "sites": [["Hf", "2a", 0, 0, 0], ["Hf", "4i", 0.3313, 0, 0.1699], ["Hf", "4i", 0.332, 0, 0.6634], ["Ti", "2c", 0, 0, 0.5], ["N", "2d", 0, 0.5, 0.5], ["N", "4i", 0.1643, 0, 0.8279], ["N", "4i", 0.168, 0, 0.3388]], "relaxed_in": "r²SCAN", "before_relaxation": {"source": "a calculated one from the Alexandria database", "space_group": "C2/m", "cell": {"a": 10.006, "b": 4.528, "c": 6.347, "beta": 108.76}, "sites": [["Hf", "2a", 0, 0, 0], ["Hf", "4i", 0.331, 0, 0.171], ["Hf", "4i", 0.3308, 0, 0.6612], ["Ti", "2c", 0, 0, 0.5], ["N", "2d", 0, 0.5, 0.5], ["N", "4i", 0.1652, 0, 0.83], ["N", "4i", 0.1677, 0, 0.3378]]}}, "values": {"formation_energy_eV_per_atom": -1.722, "energy_above_hull_meV_per_atom": 71, "cohesive_energy_eV_per_atom": 7.22, "band_gap_eV": 0.0, "states_at_fermi_level_per_eV_per_atom": 0.34, "unenhanced_sommerfeld_coefficient_mJ_per_K2_per_mol_of_atoms": 0.81, "density_g_per_cm3": 12.45, "volume_Å3_per_atom": 12.25, "magnetic_order": "none", "formation_energy_with_spin_orbit_eV_per_atom": -1.72, "band_gap_with_spin_orbit_eV": 0.0, "states_at_fermi_level_with_spin_orbit_per_eV_per_atom": 0.34, "dimensions_of_bonding": 3, "is_polar": false, "nearest_neighbours_Å": {"Hf–N": 2.17, "Ti–N": 2.19}, "neighbours": {"Hf1": "4 N (2 at 2.24 and 2 at 2.25 Å), 10 Hf (2 at 3.13, 4 at 3.18 and 4 at 3.20 Å) and 2 Ti at 3.15 Å", "Hf2": "5 N (2 at 2.22 and 3 at 2.26 Å), 10 Hf at 3.11 to 3.20 Å and 2 Ti at 3.17 Å", "Hf3": "5 N at 2.17 to 2.26 Å, 9 Hf at 3.11 to 3.20 Å and 3 Ti (1 at 3.14 and 2 at 3.18 Å)", "Ti": "6 N (2 at 2.19, 2 at 2.22 and 2 at 2.26 Å) and 12 Hf at 3.14 to 3.18 Å [TiN₆ octahedron]", "N1": "4 Hf (2 at 2.22 and 2 at 2.23 Å) and 2 Ti at 2.26 Å", "N2 and N3": "1 Ti at 2.19 to 2.22 Å and 5 Hf at 2.17 to 2.26 Å"}, "lowest_mixture_of_other_formulas": [{"formula": "HfN", "space_group": "P6_3/mmc", "share_of_atoms": 0.545, "formation_energy_eV_per_atom": -1.918, "structure_is_from": "OQMD"}, {"formula": "Hf3N2", "space_group": "R-3m", "share_of_atoms": 0.227, "formation_energy_eV_per_atom": -1.608, "structure_is_from": "the Materials Project"}, {"formula": "HfTi2N2", "space_group": "Immm", "share_of_atoms": 0.227, "formation_energy_eV_per_atom": -1.675, "structure_is_from": "Alexandria"}], "energy_above_that_mixture_meV_per_atom": 71}, "notes_on_the_results": {"notes": ["Through its 4 N, Hf1 shares edges with 2 Hf and 2 Ti, and corners with 12 Hf (Hf–N–Hf 90 to 179°). Through its 5 N, Hf2 shares edges with 6 Hf and 2 Ti, and corners with 7 Hf (Hf–N–Hf 91 to 180°) and 2 Ti. Through its 5 N, Hf3 shares edges with 5 Hf and 3 Ti, and corners with 9 Hf (Hf–N–Hf 90 to 180°). Through its 6 N, Ti shares edges with 12 Hf, and corners with 4 Hf and 2 Ti (Ti–N–Ti 180°).", "The HfN in the mixture lies 39 meV per atom below a measured form, which is in space group Fm-3m (COD 1539063).", "No lower state came from starting with parallel or opposed spins. The first, coarse run had moments, which died in the relaxation."]}, "run_times": {"relaxation_and_ground_state": ["The learned potential PET-MAD, first guess at the structure, which DFT may not use (11 atoms): 12 s on 4 vCPUs (AMD EPYC).", "r²SCAN single point, 3 runs (11 atoms): from 16 s (240 k-points, light settings) to 21 s (288 k-points, light settings) on 4 vCPUs (AMD EPYC), summing to 56 s.", "r²SCAN single point, 8 runs: from 9 s (11 atoms, 240 k-points, spin-polarised, light settings) to 38 s (22 atoms, 144 k-points, spin-polarised, light settings) on 16 vCPUs (AMD EPYC), summing to 2.5 min.", "r²SCAN relaxation, 2 runs (11 atoms, 288 k-points, spin-polarised, 6 steps): 22 to 23 s each on 16 vCPUs (AMD EPYC).", "r²SCAN single point with band energies (11 atoms, 336 k-points, bands at 463 k-points): 20 s on 16 vCPUs (AMD EPYC).", "r²SCAN single point with density of states (11 atoms, 135 k-points, 1,080-point k-mesh for the density of states): 17 s on 16 vCPUs (AMD EPYC).", "r²SCAN+SOC single point with density of states (11 atoms, 135 k-points, 1,080-point k-mesh for the density of states): 55 s on 16 vCPUs (AMD EPYC).", "Together these used 82 vCPU-minutes."]}}